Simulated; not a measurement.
{"formula": "TiTaSi2As2", "space_group": "P4mm", "property": "orbital make-up of the electronic states", "method": {"name": "r²SCAN, with Löwdin's projections of the states", "program": "our DFT code", "known_error": "In our tests on 61 crystals, our DFT code and VASP agreed within 0.05 eV on a centre and 1 point on a share nine times in ten, but another choice of orbitals often changes a share by 10 to 60% of itself, and typically moves a centre by 0.1 eV, or by 0.3 for an early metal's d and 0.7 for a metal's p."}, "notes": ["Our DFT code projects the states on free atoms' orbitals, made orthogonal by Löwdin's method, and our own script averages over energy, so counts and shares are approximate.", "A shell's centre is the mean energy of the middle 80% of its filled states, over all its element's atoms, and its marks are the means around their 10% and 90% points. Its count includes its share of the bonds, so a formally empty shell has one too.", "Energies are from the Fermi level, and states are counted down to −17 eV. A shell may have gaps between its marks, so its centre is a mean and needn't be a level. Weight in a distant band can pull a mark far out, and the centre too.", "Densities of states are of both spins, and are converged to about 5%, except beside narrow peaks and in dips. Those at the Fermi level are averaged over about 0.1 eV, so beside a steep edge they take in its tail.", "The rest of the states lies in shells that aren't named, such as most elements' outer s, or in no orbital, as between the atoms. Most metals' empty p shells aren't projected on, so their neighbours' counts and shares take in part of that weight.", "These states are calculated without spin–orbit coupling, which would split Ta 5d."], "structure": {"cell": {"a": 3.48, "c": 7.857}, "sites": [["Ti", "1a", 0, 0, 0], ["Ta", "1b", 0.5, 0.5, 0.4848], ["Si", "2c", 0.5, 0, 0.7439], ["As", "1a", 0, 0, 0.3481], ["As", "1b", 0.5, 0.5, 0.1238]], "relaxed_in": "r²SCAN", "starting_structure": "a calculated one from the Open Quantum Materials Database"}, "values": {"filled_shells": {"Ti 3d": {"electrons_per_atom": 3.1, "centre_eV": -2.01, "lower_mark_eV": -6.3, "upper_mark_eV": -0.5}, "Ta 5d": {"electrons_per_atom": 4.2, "centre_eV": -3.03, "lower_mark_eV": -8.1, "upper_mark_eV": -0.9}, "Si 3p": {"electrons_per_atom": 2.8, "centre_eV": null, "lower_mark_eV": null, "upper_mark_eV": -1.4}, "As 4s": {"electrons_per_atom": 1.6, "centre_eV": -11.1, "lower_mark_eV": -13.1, "upper_mark_eV": -6.8}, "As 4p": {"electrons_per_atom": 3.5, "centre_eV": -3.41, "lower_mark_eV": -6.7, "upper_mark_eV": -1.2}}, "states_at_the_fermi_level_per_eV_per_atom": 0.29, "mean_states_per_eV_per_atom_in_ranges_from_the_fermi_level": {"−1.5 to 0 eV": 0.42, "−0.3 to 0 eV": 0.29, "0 to 0.3 eV": 0.25, "0 to 1.5 eV": 0.25}, "shares_at_the_fermi_level_percent": {"Ti 3d": 35, "Ta 5d": 25, "As 4p": 18, "Si 3p": 11, "As 4s": 2, "the rest": 8}, "states_at_the_fermi_level_per_eV_per_atom_of_its_element": {"Ti 3d": 0.61, "Ta 5d": 0.44, "Si 3p": 0.099, "As 4s": 0.019, "As 4p": 0.16}}, "ground_state": {"method": "r²SCAN", "program": "our DFT code", "energy_above_hull_meV_per_atom": 11, "magnetic_order": "none"}, "notes_on_the_results": {"notes": ["Part of Si 3p lies far down, among the s bands, which pull its lower mark down to −9.7 eV, and can pull its centre too, which comes out at −4.27 eV, so neither is given as a value.", "Within 1.5 eV of the Fermi level the density of states, per eV and atom and averaged over about 0.1 eV, is highest (0.74) at the lower end of that range. Within 1.5 eV of the Fermi level it is lowest (0.22) at +0.95 eV."]}, "run_times": {"this_property": ["Our DFT code, r²SCAN single point with density of states (6 atoms, 500 k-points, 3,249-point k-mesh for the density of states): 51 s on 4 vCPUs (AMD EPYC)."]}}